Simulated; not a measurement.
{"formula": "ScCr2Te4", "space_group": "C2/m", "property": "relaxed structure and formation energy", "method": {"name": "r²SCAN+rVV10", "program": "dft"}, "notes": ["A learned potential took the relaxation's first steps, and DFT finished it. No distortion of lower symmetry was looked for, except any that an order of spins or orbitals brings, so the crystal may be unstable against one.", "The values with spin–orbit coupling rest on a further run, with no atom moved and the spins started along c. All the others leave it out.", "The hull is built from a list of measured and predicted phases of these elements, in the same method. Most of those were relaxed by a learned potential and then loosely by DFT, which in a few left the potential's cell as it was.", "In our tests the cohesive energies of 22 transition metals missed by 0.4 eV per atom on average, and a compound carries its elements' errors in proportion.", "The states at the Fermi level are averaged over about 0.1 eV.", "A label such as Te1 counts that element's sites, in the structure's order.", "Our list of phases has no other structure of this formula, so none was compared.", "r²SCAN+rVV10 can give a metal moments that are too large, or that the real one lacks, and can choose the wrong order.", "r²SCAN puts the magnetic metals Cr, Fe and Co too low in energy beside many of their compounds, so this crystal's energy above the hull may be too high."], "values": {"formation_energy_eV_per_atom": -0.769, "energy_above_hull_meV_per_atom": 31, "cohesive_energy_eV_per_atom": 3.87, "band_gap_eV": 0.0, "states_at_fermi_level_per_eV_per_atom": 0.36, "unenhanced_sommerfeld_coefficient_mJ_per_K2_per_mol_of_atoms": 0.85, "density_g_per_cm3": 5.96, "volume_Å3_per_atom": 26.24, "magnetic_order": "ferromagnetic", "kind_of_order_is_decided_in_this_method": true, "net_moment_μB_per_formula_unit": 7.0, "formation_energy_with_spin_orbit_eV_per_atom": -0.761, "band_gap_with_spin_orbit_eV": 0.0, "states_at_fermi_level_with_spin_orbit_per_eV_per_atom": 0.36, "dimensions_of_bonding": 3, "is_polar": false, "nearest_neighbours_Å": {"Cr–Te": 2.72, "Sc–Te": 2.89}, "neighbours": {"Sc": "6 Te (2 at 2.89 and 4 at 2.91 Å) and 2 Cr at 3.33 Å [ScTe₆ octahedron, angles 87 to 93°]", "Cr": "6 Te at 2.72 to 2.87 Å and 1 Sc at 3.33 Å [CrTe₆ octahedron, angles 82 to 95°]", "Te1": "3 Cr (2 at 2.72 and 1 at 2.77 Å) and 1 Sc at 2.89 Å", "Te2": "3 Cr (1 at 2.84 and 2 at 2.87 Å) and 2 Sc at 2.91 Å"}, "shortest_distances_of_other_pairs_Å": {"Cr–Cr": 3.85}, "lowest_mixture_of_other_formulas": [{"formula": "Cr3Te4", "space_group": "C2/m", "share_of_atoms": 0.625, "formation_energy_eV_per_atom": -0.456, "structure_is_from": "the Materials Project"}, {"formula": "Sc2Te3", "space_group": "Fddd", "share_of_atoms": 0.357, "formation_energy_eV_per_atom": -1.442, "structure_is_from": "the Materials Project"}, {"formula": "Cr", "share_of_atoms": 0.018}], "energy_above_that_mixture_meV_per_atom": 31}, "structure": {"cell": {"a": 14.729, "b": 4.002, "c": 7.076, "beta": 118.27}, "sites": [["Sc", "2a", 0, 0, 0], ["Cr", "4i", 0.2568, 0, 0.275], ["Te", "4i", 0.1276, 0, 0.4601], ["Te", "4i", 0.3644, 0, 0.0311]], "relaxed_in": "r²SCAN+rVV10", "before_relaxation": {"source": "a calculated one from the Alexandria database", "space_group": "C2/m", "cell": {"a": 14.775, "b": 4.021, "c": 7.118, "beta": 118.66}, "sites": [["Sc", "2a", 0, 0, 0], ["Cr", "4i", 0.2552, 0, 0.2715], ["Te", "4i", 0.1303, 0, 0.4623], ["Te", "4i", 0.364, 0, 0.0328]]}}, "notes_on_the_results": {"notes": ["Through its 6 Te, Sc shares faces with 2 Cr, edges with 2 Sc, and corners with 12 Cr. Through its 6 Te, Cr shares a face with 1 Sc, edges with 6 Cr, and corners with 6 Sc.", "The formation energy is relative to hcp Sc (ferromagnetic in r²SCAN+rVV10, unlike the real metal; the moments lower that metal by about 40 meV per Sc atom), antiferromagnetic bcc Cr and trigonal Te."], "on_the_method": {"known_error": "On compounds with a large volume per atom in our tests, it missed measured formation enthalpies by 0.06 eV per atom and volumes by 1.7% on average. Its competing phases and elements may have used any of our builds. Put on one zero, their energies agreed within 0.13 meV per atom in nine of ten, but about one magnetic run in fifty ended in another state."}}, "run_times": {"relaxation_and_ground_state": ["The learned potential PET-OMat, first guess at the structure, which DFT may not use (7 atoms): 10 s on 4 vCPUs (AMD EPYC).", "r²SCAN+rVV10 single point (7 atoms, 48 k-points, spin-polarised): 11 s on 4 vCPUs (AMD EPYC).", "r²SCAN+rVV10 single point, 20 runs (spin-polarised): from 7 s (14 atoms, 96 k-points, light settings) to 71 s (28 atoms, 120 k-points) on 16 vCPUs (AMD EPYC), summing to 5.8 min.", "r²SCAN+rVV10 relaxation, 3 runs (spin-polarised): from 19 s (7 atoms, 240 k-points, 5 steps) to 1.8 min (28 atoms, 120 k-points, 5 steps) on 16 vCPUs (AMD EPYC), summing to 3.0 min.", "r²SCAN+rVV10 single point with band energies, 2 runs (7 atoms, 480 k-points, spin-polarised): 18 s (bands at 10 k-points) and 29 s (bands at 314 k-points) on 16 vCPUs (AMD EPYC).", "r²SCAN+rVV10 single point with density of states (7 atoms, 108 k-points, 864-point k-mesh for the density of states, spin-polarised): 15 s on 16 vCPUs (AMD EPYC).", "r²SCAN+rVV10+SOC single point with density of states (7 atoms, 108 k-points, 864-point k-mesh for the density of states): 48 s on 16 vCPUs (AMD EPYC).", "Together these used 2.9 vCPU-hours."]}}